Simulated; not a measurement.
{"material": "amorphous SiO₂/largely crystalline HfO₂ with an oxide layer of 50% In and 50% Sn", "family": "dipole layers between amorphous silica and largely crystalline hafnia", "design": {"dopant": "Sn", "codopant": "In", "share": 50}, "added_cations_1e14_per_cm2": {"In": 3.63, "Sn": 3.63}, "method": "Learned potentials made this structure. NEP89 quenched the two films, and PET-MAD relaxed them, and then, with every mass set to 25 u, melted the middle of the stack at 5000 K, held it at 3200 K for 4.5 ps, cooled it to 1400 K in 9 ps and then to 100 K, and relaxed it. r²SCAN at 500 eV (PAW, Γ point, dipole correction) then relaxed it for up to 12 steps, towards 0.12 eV/Å. Atoms tagged 0 stayed where the potentials put them, and those tagged 2 moved as one body. The undoped stacks' and crystalline oxides' values were calculated beforehand in the DFT code, with the same PAW files. A threshold shift is the vacuum step of a blank, which is the same stack with a layer of HfO₂, less this stack's.", "check_against_measurements": "This method missed its check: for six elements, differences between mean shifts were 0.32 V off, where 0.25 was allowed and predicting no change gives 0.44. That supports a large change's direction, and not its size. The other quantities are unchecked. No measured shift was compared for In. No measured shift was compared for Sn.", "limits": "There is no silicon channel, gate metal or fixed charge, and the layer was put at the interface by hand. The potentials have no explicit long-range electrostatics. PET-MAD's energies favour large dipoles more than r²SCAN's do, so it probably exaggerates differences between layers. The slab's free faces can set its gap. The melt's height is fixed by an assumed volume for each oxide, which the added thickness mostly repeats.", "note": "This is one small glass. Its step scatters from glass to glass by 0.6 to 1.2 V, depending on the layer, so only the mean of many is a prediction. A state's shares are as the DFT code divides it among the atoms, and another division would give other shares.", "zero_of_the_shifts": "The blank only adds HfO₂ to HfO₂, which should shift nothing, yet its vacuum step lies 0.26 ± 0.05 V from that of the stack with no layer, for an unknown cause. So the zero of these shifts is unsure by about that much, and those from the blank were mostly more negative than the measured ones. This layer's mean shift is negative from the blank and positive from the stack with no layer, so the calculation doesn't show which way it moves a threshold.", "threshold_shift_of_all_cells_V": {"mean": -0.106, "standard_error": 0.069, "cells": 125, "mean_from_the_stack_with_no_layer": 0.149}, "r2SCAN": {"vacuum_step_hafnia_less_silica_eV": -1.142, "slab_gap_eV": 2.253, "highest_filled_state_shares": {"Si": 0.0, "O": 0.95, "Hf": 0.05, "Sn": 0.0, "In": 0.0}, "lowest_empty_state_shares": {"Si": 0.0, "O": 0.53, "Hf": 0.06, "Sn": 0.39, "In": 0.02}, "threshold_shift_V": 0.521, "largest_force_left_eV_per_angstrom": 0.219, "dopants": {"In": {"effective_coordination_number": 4.79, "oxygen_bond_angstrom": 2.134, "share_of_its_oxygens_on_Si": 0.22, "share_of_its_oxygens_on_Hf": 0.72}, "Sn": {"effective_coordination_number": 5.13, "oxygen_bond_angstrom": 2.033, "share_of_its_oxygens_on_Si": 0.21, "share_of_its_oxygens_on_Hf": 0.68}}, "Si_O_Si_bridges": 44, "oxygens_on_one_Si": 8, "O_O_bonds": 0}, "structure_from_the_learned_potentials": {"cell_angstrom": [10.5, 10.5, 30.0], "elements": "Si O O Si Si O O O O Si O O O Si O Si O Si O O O O Si O Si Si Si Si O O Si O O O Si Si Si Si O O O O Si O O O Si O O O O O O O O Si O O O O O O O O O Si O Si O Si O Si O O O Hf O O Hf O Hf Hf Hf O O Hf Hf O Hf O O O Hf O Hf O O O O O Hf Hf O O Hf O Hf O O O O O O Hf Hf O O Hf O O O O O Hf O Hf O O O Hf O Hf O O O Hf Hf O O Hf O O O O Sn O O O Sn In In O O In O Sn O In O O O O O O O Sn", "tags": "0111101011101010110111000111001100110100100001010011111111011110001000012122112121212112222112111121222122111121111221221211222222122112121121211111111111111111111111", "positions_angstrom": [[6.169, 8.598, 8.836], [0.695, 9.889, 11.987], [9.488, 3.008, 10.279], [9.755, 0.164, 11.842], [6.83, 1.955, 13.652], [3.147, 6.063, 7.077], [2.998, 5.016, 11.012], [7.966, 6.501, 6.334], [5.127, 8.2, 9.992], [7.618, 8.56, 12.526], [7.791, 2.497, 12.477], [3.481, 0.656, 8.497], [7.723, 4.655, 11.282], [1.668, 5.991, 7.767], [5.979, 8.642, 12.313], [1.436, 3.488, 6.468], [3.373, 10.416, 12.187], [4.439, 1.128, 11.962], [7.749, 8.847, 9.028], [10.253, 0.199, 15.209], [5.154, 1.005, 10.518], [3.29, 7.527, 11.545], [9.06, 3.06, 6.814], [9.16, 4.525, 7.458], [2.323, 1.757, 8.685], [8.797, 3.533, 11.691], [6.365, 5.287, 10.766], [2.273, 6.435, 10.824], [2.502, 4.258, 5.455], [5.231, 5.897, 5.677], [8.22, 7.409, 9.753], [9.94, 4.295, 12.535], [0.892, 1.212, 9.206], [1.892, 6.64, 9.247], [4.93, 7.674, 11.487], [0.295, 1.422, 14.259], [6.396, 6.218, 6.821], [1.978, 10.122, 13.029], [6.425, 4.864, 7.758], [9.197, 1.808, 7.847], [7.476, 1.048, 14.862], [5.918, 7.503, 7.677], [6.14, 3.351, 7.181], [2.119, 2.193, 7.132], [5.834, 2.175, 8.251], [3.01, 2.936, 9.54], [3.899, 4.96, 6.105], [4.308, 6.267, 15.295], [10.445, 3.09, 5.873], [4.702, 3.563, 6.432], [1.845, 4.916, 13.599], [3.82, 2.646, 11.979], [0.849, 6.337, 11.554], [10.0, 1.455, 12.815], [5.525, 6.185, 11.833], [3.804, 3.683, 10.732], [5.316, 4.136, 10.287], [9.337, 0.51, 10.308], [7.493, 2.953, 6.299], [6.278, 3.133, 14.636], [6.947, 6.386, 9.72], [8.407, 7.659, 11.362], [3.846, 6.287, 18.226], [9.209, 6.753, 8.665], [0.376, 6.528, 6.847], [5.028, 0.92, 8.915], [8.394, 9.974, 12.407], [9.854, 1.72, 9.33], [5.696, 10.062, 8.415], [9.309, 6.097, 7.217], [1.32, 4.409, 7.828], [0.503, 5.476, 12.902], [7.351, 10.148, 22.727], [5.235, 1.107, 17.152], [2.098, 2.412, 24.493], [5.602, 3.784, 23.017], [5.708, 6.394, 20.054], [0.532, 0.439, 20.156], [3.853, 6.367, 24.12], [2.407, 8.971, 20.759], [2.101, 3.782, 23.02], [5.763, 10.124, 18.469], [9.101, 9.034, 23.02], [6.768, 5.98, 17.083], [5.604, 5.222, 24.544], [7.32, 2.587, 20.447], [0.142, 3.454, 16.87], [7.35, 7.622, 22.536], [0.353, 6.369, 24.12], [0.348, 7.621, 22.536], [9.101, 7.664, 24.493], [5.555, 8.826, 20.922], [1.96, 10.007, 19.106], [5.603, 10.472, 24.543], [2.186, 4.869, 19.044], [3.209, 1.086, 19.068], [8.956, 9.049, 20.884], [9.089, 3.53, 20.96], [2.098, 7.662, 24.495], [5.813, 1.192, 19.91], [2.1, 9.033, 23.021], [7.353, 6.369, 24.119], [3.846, 7.621, 22.537], [3.937, 3.783, 19.017], [0.352, 1.12, 24.118], [0.351, 10.147, 22.73], [0.159, 2.464, 20.118], [1.919, 4.543, 16.956], [8.767, 1.427, 19.659], [0.718, 2.022, 18.108], [0.348, 2.37, 22.534], [5.499, 3.773, 16.855], [0.263, 9.37, 18.084], [6.911, 2.202, 16.576], [7.352, 7.675, 20.452], [9.101, 10.472, 24.543], [3.845, 2.37, 22.534], [5.941, 5.118, 15.412], [0.353, 4.898, 22.73], [2.102, 10.471, 24.544], [2.059, 3.299, 20.671], [5.599, 2.414, 24.489], [2.43, 6.213, 20.39], [3.914, 7.569, 20.316], [2.104, 5.221, 24.545], [3.852, 1.12, 24.118], [9.099, 2.414, 24.489], [3.852, 4.897, 22.73], [5.599, 7.663, 24.492], [9.102, 3.784, 23.018], [8.592, 3.194, 16.973], [7.352, 1.12, 24.116], [3.851, 10.146, 22.73], [7.393, 8.99, 18.903], [7.711, 0.424, 17.452], [5.601, 9.034, 23.019], [4.032, 2.342, 20.408], [7.347, 2.373, 22.533], [8.587, 6.449, 19.7], [9.198, 10.054, 19.178], [9.103, 5.222, 24.543], [1.958, 7.537, 16.465], [7.352, 4.899, 22.728], [4.039, 8.936, 18.704], [3.185, 1.641, 16.882], [0.256, 2.813, 15.011], [2.452, 10.145, 16.917], [10.437, 6.594, 13.924], [8.933, 6.644, 15.15], [8.639, 5.164, 18.214], [2.212, 5.823, 15.348], [9.394, 8.328, 16.122], [9.834, 5.488, 16.524], [7.705, 9.594, 15.764], [1.952, 8.992, 14.17], [5.479, 5.072, 18.52], [5.809, 8.996, 16.618], [4.042, 7.91, 16.757], [5.604, 1.079, 13.071], [7.077, 3.901, 18.966], [0.168, 4.322, 18.944], [7.547, 5.523, 14.392], [5.561, 3.544, 21.008], [7.794, 8.169, 14.089], [1.818, 1.059, 13.81], [0.87, 9.189, 15.998]]}, "structure_after_r2SCAN": {"cell_angstrom": [10.5, 10.5, 30.0], "elements": "Si O O Si Si O O O O Si O O O Si O Si O Si O O O O Si O Si Si Si Si O O Si O O O Si Si Si Si O O O O Si O O O Si O O O O O O O O Si O O O O O O O O O Si O Si O Si O Si O O O Hf O O Hf O Hf Hf Hf O O Hf Hf O Hf O O O Hf O Hf O O O O O Hf Hf O O Hf O Hf O O O O O O Hf Hf O O Hf O O O O O Hf O Hf O O O Hf O Hf O O O Hf Hf O O Hf O O O O Sn O O O Sn In In O O In O Sn O In O O O O O O O Sn", "tags": "0111101011101010110111000111001100110100100001010011111111011110001000012122112121212112222112111121222122111121111221221211222222122112121121211111111111111111111111", "positions_angstrom": [[6.169, 8.598, 8.836], [0.727, 9.901, 11.946], [9.468, 3.012, 10.263], [9.778, 0.164, 11.819], [6.873, 1.943, 13.653], [3.147, 6.063, 7.077], [2.993, 5.027, 10.995], [7.966, 6.501, 6.334], [5.124, 8.182, 9.985], [7.614, 8.588, 12.507], [7.834, 2.463, 12.472], [3.481, 0.656, 8.497], [7.694, 4.653, 11.345], [1.668, 5.991, 7.767], [5.981, 8.675, 12.292], [1.436, 3.488, 6.468], [3.414, 10.425, 12.153], [4.474, 1.152, 11.954], [7.749, 8.847, 9.028], [10.37, 0.408, 15.28], [5.189, 1.021, 10.517], [3.289, 7.538, 11.557], [9.06, 3.06, 6.814], [9.16, 4.525, 7.458], [2.323, 1.757, 8.685], [8.799, 3.536, 11.676], [6.361, 5.294, 10.776], [2.279, 6.45, 10.814], [2.502, 4.258, 5.455], [5.231, 5.897, 5.677], [8.222, 7.413, 9.747], [9.962, 4.311, 12.491], [0.892, 1.212, 9.206], [1.892, 6.64, 9.247], [4.931, 7.685, 11.487], [0.371, 1.506, 14.181], [6.396, 6.218, 6.821], [2.014, 10.152, 12.97], [6.425, 4.864, 7.758], [9.197, 1.808, 7.847], [7.488, 1.05, 14.9], [5.918, 7.503, 7.677], [6.14, 3.351, 7.181], [2.119, 2.193, 7.132], [5.834, 2.175, 8.251], [3.008, 2.929, 9.55], [3.899, 4.96, 6.105], [4.381, 6.372, 15.144], [10.445, 3.09, 5.873], [4.702, 3.563, 6.432], [1.922, 4.952, 13.501], [3.85, 2.666, 11.984], [0.842, 6.385, 11.534], [10.048, 1.464, 12.771], [5.528, 6.2, 11.848], [3.804, 3.695, 10.724], [5.312, 4.156, 10.282], [9.334, 0.503, 10.3], [7.493, 2.953, 6.299], [6.379, 3.163, 14.612], [6.962, 6.377, 9.73], [8.409, 7.681, 11.36], [3.899, 6.156, 18.083], [9.209, 6.753, 8.665], [0.376, 6.528, 6.847], [5.028, 0.92, 8.915], [8.437, 9.98, 12.438], [9.854, 1.72, 9.33], [5.696, 10.062, 8.415], [9.309, 6.097, 7.217], [1.32, 4.409, 7.828], [0.541, 5.465, 12.845], [7.356, 10.247, 22.65], [5.23, 1.156, 17.187], [2.103, 2.512, 24.415], [5.607, 3.883, 22.94], [5.704, 6.391, 19.974], [0.681, 0.673, 19.857], [3.858, 6.467, 24.043], [2.362, 8.919, 20.72], [2.106, 3.882, 22.942], [5.739, 10.023, 18.651], [9.106, 9.133, 22.942], [6.787, 5.925, 17.038], [5.609, 5.322, 24.466], [7.332, 2.581, 20.392], [0.228, 3.701, 16.577], [7.355, 7.721, 22.458], [0.358, 6.468, 24.043], [0.354, 7.72, 22.458], [9.106, 7.763, 24.416], [5.585, 8.922, 20.701], [1.976, 9.905, 19.062], [5.608, 10.572, 24.465], [2.259, 4.775, 18.777], [3.374, 0.908, 19.187], [8.967, 9.111, 20.77], [9.046, 3.655, 20.884], [2.103, 7.762, 24.418], [5.868, 1.191, 19.942], [2.106, 9.132, 22.944], [7.358, 6.468, 24.042], [3.851, 7.72, 22.459], [3.959, 3.585, 18.802], [0.356, 1.219, 24.04], [0.356, 10.246, 22.652], [0.163, 2.578, 20.286], [1.87, 4.926, 16.755], [8.861, 1.47, 19.704], [1.654, 2.499, 17.539], [0.352, 2.47, 22.456], [5.436, 3.78, 16.724], [0.275, 9.386, 18.026], [6.981, 2.296, 16.6], [7.394, 7.654, 20.381], [9.106, 10.571, 24.466], [3.85, 2.47, 22.456], [5.97, 5.142, 15.302], [0.358, 4.997, 22.653], [2.107, 10.571, 24.466], [2.118, 3.306, 20.599], [5.604, 2.513, 24.411], [2.442, 6.114, 20.175], [3.87, 7.491, 20.29], [2.109, 5.32, 24.467], [3.857, 1.219, 24.041], [9.104, 2.513, 24.412], [3.857, 4.996, 22.652], [5.604, 7.763, 24.414], [9.107, 3.884, 22.94], [8.742, 3.173, 16.84], [7.357, 1.22, 24.039], [3.856, 10.246, 22.652], [7.432, 8.933, 18.796], [7.681, 0.496, 17.526], [5.606, 9.134, 22.941], [4.07, 2.359, 20.42], [7.352, 2.472, 22.455], [8.564, 6.342, 19.679], [9.166, 10.104, 19.066], [9.108, 5.322, 24.466], [2.057, 7.719, 16.415], [7.357, 4.999, 22.65], [3.972, 8.824, 18.648], [3.349, 1.636, 17.249], [0.336, 2.972, 14.794], [2.473, 10.358, 16.906], [10.539, 6.555, 13.962], [8.961, 6.746, 15.087], [8.66, 5.07, 18.177], [2.236, 6.14, 15.087], [9.443, 8.461, 15.995], [9.8, 5.59, 16.502], [7.648, 9.62, 15.79], [1.947, 9.034, 14.129], [5.516, 5.016, 18.444], [5.809, 9.073, 16.682], [4.162, 7.831, 16.724], [5.621, 1.093, 13.089], [7.061, 3.683, 18.715], [0.188, 4.072, 18.783], [7.637, 5.525, 14.394], [5.571, 3.629, 20.877], [7.741, 8.178, 14.079], [1.88, 1.095, 13.749], [0.916, 9.319, 15.947]]}, "run_times": ["melt and quench of 2 cells with the learned potential PET-MAD, 64 runs (166 atoms): 2,500 to 6,075 s each on 4 vCPUs (AMD EPYC, Intel Xeon).", "r²SCAN relaxation, 127 runs (166 atoms): 131 to 1,155 s each on 16 vCPUs (AMD EPYC, Intel Xeon).", "HSE06 single point, 4 runs (166 atoms): 437 to 1,219 s each on 16 vCPUs (AMD EPYC, Intel Xeon)."]}